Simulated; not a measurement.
{"formula": "Cu2Au2Zn", "space_group": "C2/m", "property": "electric field gradients and quadrupole couplings", "method": {"name": "r²SCAN", "program": "dft", "known_error": "These runs use's own PAW data, which differ from the ground state's."}, "notes": ["The gradients are for atoms at rest. Vzz is the tensor's principal value of largest size. A coupling is the size of eQVzz/h, for the isotope's tabulated quadrupole moment Q (Stone, IAEA, INDC(NDS)-0833, 2021).", "Spin–orbit coupling is left out, which can move the gradients at and beside Au. In our tests it moved some heavy elements' by next to nothing, and Bi's in Bi₂Se₃ by over half."], "caution": "Some of these results are doubtful; see the notes after them.", "structure": {"cell": {"a": 8.449, "b": 3.876, "c": 5.981, "beta": 132.59}, "sites": [["Cu", "4i", 0.1922, 0, 0.5863], ["Au", "4i", 0.4119, 0, 0.2006], ["Zn", "2a", 0, 0, 0]], "relaxed_in": "r²SCAN", "starting_structure": "a calculated one from the Alexandria database"}, "values": {"sites": {"Cu": {"Vzz_1e21_V_per_m2": 0.95, "asymmetry": 0.96, "isotope": "63Cu", "quadrupole_coupling_size_MHz": 5.08, "highest_NQR_line_MHz": 2.9}, "Au": {"Vzz_1e21_V_per_m2": -6.63, "asymmetry": 0.78, "Vzz_axis": "at 80° to its shortest bond (to Zn)", "isotope": "197Au", "quadrupole_coupling_size_MHz": 87.7, "highest_NQR_line_MHz": 48.1}, "Zn": {"Vzz_1e21_V_per_m2": 2.81, "asymmetry": 0.13, "isotope": "67Zn", "quadrupole_coupling_size_MHz": 8.29, "highest_NQR_line_MHz": 2.48}}}, "ground_state": {"method": "r²SCAN", "program": "dft", "energy_above_hull_meV_per_atom": 14, "magnetic_order": "none"}, "notes_on_the_results": {"notes": ["By Löwdin's projections in the DFT code, Au's d orbitals hold 9.77 electrons, and dxy + dx²−y² − (dxz + dyz)/2 − dz² is 0.00, with z along the axis of Vzz. These counts move charge from anions to cations, so they compare only between sites with like neighbours, and to about 0.03 electron. A positive imbalance makes Vzz more positive, but uneven p orbitals, which aren't counted, often outweigh it.", "The gradient at Au is less sure than the known error says. Those of linear gold(I) were 11 to 38% too small, and those of square-planar gold(III) up to 1.9 mm/s off, most of all where the measured one is near zero.", "At Cu and Zn, a coarser mesh of k-points may change the gradient by up to a quarter, or by 0.04 × 10²¹ V/m² where it is small.", "Where the asymmetry is near 1, Vzz's sign and axis say little."]}, "run_times": {"this_property": ["r²SCAN single point with electric field gradients (5 atoms, 5,808 k-points): 59 s on 16 vCPUs (Intel Xeon).", "r²SCAN single point with electric field gradients on a coarser k-mesh as a check (5 atoms, 2,640 k-points): 53 s on 4 vCPUs (Intel Xeon).", "r²SCAN single point (5 atoms, 1,296 k-points): 38 s on 4 vCPUs (AMD EPYC).", "Together these used 22 vCPU-minutes."]}}